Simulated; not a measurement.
{"step": "MoO2F2* + Al* → MoO2F* + AlF*", "face": "Mo(110)", "about": "Part of a network of reactions for the thermal atomic layer deposition of Mo on itself. The slab was cut from the crystal at rev-vdW-DF2's lattice (a = 3.149 Å), and is 6.7 Å thick, with its lowest 50% of atoms held. In rev-vdW-DF2's tests of this slab with Cl, CO and an adatom, a finer k-mesh than the energies' moved an energy of adsorption by up to 0.03 eV (1.5%), a wider cell (where the site was the same) by 0.02 eV (0.8%), and more held layers by 0.02 eV (0.9%), where the percentages are of those energies' mean size. ", "method": "Plane-wave PAW DFT in our DFT code. rev-vdW-DF2 made the structures and vibrations, from starts that learned potentials proposed, and r²SCAN+rVV10, optB88-vdW and RPBE are single points on those structures. optB88-vdW is close kin to rev-vdW-DF2, so their agreement shows little, and RPBE has no dispersion, so it binds large fragments too weakly. A star marks what is adsorbed. Each fragment is alone in its cell on a clean face, where a film that grows is crowded and rough. Energies are electronic, with no zero-point energy unless they say so. The slab is Mo64, with its lowest 32 atoms held, in a cell of 1.12 nm² by 22.5 Å, with a dipole correction. Its k-mesh is 2×2 shifted for structures and 3×3 for energies, which are extrapolated from a Gaussian smearing of 0.2 eV. Each energy had a search for lower electronic states. rev-vdW-DF2's also tested for a magnet, and the other methods have spin only where it found one. Wavenumbers are with the slab held still, so by the reduced mass the stretch of a bond to one of its atoms is too low, by up to about half where that atom is much the lighter. Reactants and products are each at their lowest found, and apart, from runs that aren't among those timed here. For a metal complex that any cycle doses, a whole silane, H2, O2, O3 and N2O, that is only among the forms in which it lands from the gas. Atoms count as bonded within 1.22 times the sum of their covalent radii plus 0.1 Å, and hollows of different stacking aren't told apart.", "search": "The learned potential PET-MAD began 18 scans and 40 guesses with the bonds half made, and refined the lowest, which it also tried at 24 other places. Another learned potential climbed from 32 copies of the lowest tops. DFT tried 3 of the lowest paths, and a lower one may exist. Moves between sites and conformers are taken to be faster than the step. One calculator jumped between all these structures, which is the likely cause of any warning on its trajectory's energy.", "known_errors": ["Against 15 barriers of small molecules on Ru, Rh, Ir and NiAl, derived from measurements (three are those of functionals that match molecular beams, one of them RPBE), the mean absolute error was 0.41 eV (46% of the mean size) in rev-vdW-DF2, 0.50 (55%) in r²SCAN+rVV10, 0.35 (39%) in optB88-vdW and 0.16 (18%) in RPBE. On average rev-vdW-DF2 put the 7 from the gas 0.56 eV (77%) too low, the 5 splittings on the surface 0.29 eV (31%) too low and the 3 recombinations 0.28 eV (22%) too high. In rev-vdW-DF2, 29 differences between them of over 0.2 eV (0.87 on average) were 58% off, and 86% had the right sign. So rev-vdW-DF2 missed our pass mark (0.2 eV and 25%, with differences under 50% off and 85% right in sign). RPBE met it. Trends between faces are barely tested. No measured case had a halogen, a precursor or a large ligand, or was on Mo or a silicide.", "In all 26 whole reactions that were checked against tabulated enthalpies (of metal halides, carbonyls and RuO₄), all four methods put the way from the gaseous precursor to the film too far uphill, by a mean 1.6 to 1.9 eV a molecule (47% to 57% of the mean size). Their spread doesn't show this error, and how it's shared among the steps is unknown.", "A random 162 steps were searched again on PET-MAD alone, about three times as hard and from another seed. In rev-vdW-DF2 its top was over 0.1 eV lower (about 14% of a typical barrier) in 24, and that much higher in 11. Only 10 of the lower ones were converged saddles that lead to the products, and those were at most 0.5 eV lower.", "As a test of the program alone, VASP made r²SCAN+rVV10 single points on the same structures for 1099 steps of smaller fragments without spin. Its barriers differed from our DFT code's by a mean 0.004 eV (0.6% of their mean size), and by at most 0.03."], "outcome": "The top is a saddle that was converged on DFT's forces, with a negative curvature along its mode. DFT relaxations from its two sides gave the structures before and after it. Those could stop at 0.05 eV/Å, so either may be a shelf and no true minimum.", "top_above_the_reactants_eV": {"rev-vdW-DF2": 0.12, "r²SCAN+rVV10": 0.1, "optB88-vdW": 0.12, "RPBE": 0.15, "range": "0.05 eV, 41% of their mean size (0.02 eV without RPBE)"}, "reaction_energy_eV": {"rev-vdW-DF2": -0.93, "r²SCAN+rVV10": -0.98, "optB88-vdW": -0.93, "RPBE": -1.11, "range": "0.18 eV, 18% of their mean size (0.05 eV without RPBE)", "signs": "agree"}, "rates": {"about": "By transition-state theory, at kT/h over the highest in free energy of the top and the two sides, with no tunnelling, diffusion or count of equivalent paths. Where two fragments meet, a constant is per site, and is to be multiplied by both coverages. The adsorbate's atoms vibrate harmonically on a rigid slab, with imaginary modes and those under 50 cm⁻¹ raised to that, which understates the entropy of what is loosely bound.", "°C": [200, 300, 400], "forward": {"rev-vdW-DF2_zero_point_change_to_the_top_eV": 0.0, "rev-vdW-DF2_prefactor_over_the_top_at_300_°C_per_s": "3.1e+12", "log10_rate_constant_per_s": {"rev-vdW-DF2": [11.3, 11.5, 11.6], "r²SCAN+rVV10": [11.4, 11.6, 11.7], "optB88-vdW": [11.2, 11.4, 11.6], "RPBE": [11.0, 11.2, 11.4], "range": [0.4, 0.4, 0.3], "range_without_RPBE": [0.2, 0.2, 0.1]}}, "backward": {"rev-vdW-DF2_zero_point_change_to_the_top_eV": 0.02, "rev-vdW-DF2_prefactor_over_the_top_at_300_°C_per_s": "2.3e+11", "log10_rate_constant_per_s": {"rev-vdW-DF2": [0.0, 2.0, 3.3], "r²SCAN+rVV10": [-0.3, 1.7, 3.1], "optB88-vdW": [0.0, 1.9, 3.3], "RPBE": [-2.1, 0.2, 1.8], "range": [2.1, 1.8, 1.5], "range_without_RPBE": [0.3, 0.3, 0.2]}}}, "in_rev-vdW-DF2": {"apart": {"MoO2F2*": "Mo to 4 Mo; O to 3 Mo (×2)", "Al*": "Al to 4 Mo", "AlF*": "Al to 4 Mo", "MoO2F*": "Mo to 4 Mo; O to 3 Mo (×2)"}, "along_the_path": {"before": {"eV_against_the_top_on_the_structures_mesh": -0.02, "parting_Mo1–F3_Å": 1.91, "forming_F3–Al6_Å": 3.12, "bonded": "Mo to 3 Mo; O to 3 Mo (×2); Al to 4 Mo"}, "top": {"eV_against_the_top_on_the_structures_mesh": 0.0, "parting_Mo1–F3_Å": 1.95, "forming_F3–Al6_Å": 2.73, "bonded": "Mo to 3 Mo; O to 3 Mo (×2); Al to 4 Mo"}, "after": {"eV_against_the_top_on_the_structures_mesh": -0.87, "parting_Mo1–F3_Å": 3.5, "forming_F3–Al6_Å": 1.67, "bonded": "Mo to 4 Mo; O to 3 Mo (×2); Al to 4 Mo"}}, "at_the_top": {"bonds_to_the_slab_Å": {"Mo1–Mo(s)": [2.59, 2.73, 3.15], "O4–Mo(s)": [2.02, 2.09, 2.12], "O5–Mo(s)": [2.08, 2.11, 2.15], "Al6–Mo(s)": [2.54, 2.68, 2.97, 2.98]}, "own_bonds_Å": {"Mo1–F2": 1.87, "Mo1–F3": 1.95, "Mo1–O4": 2.33, "Mo1–O5": 2.05, "Mo1–Al6": 2.63}, "bader_charge_e": -1.52, "bader_charges_e": {"Mo1": 1.12, "F2": -0.6, "F3": -0.65, "O4": -1.1, "O5": -1.12, "Al6": 0.83}, "work_function_eV": {"clean": 4.84, "with_it": 5.41}, "d_band_centre_of_the_bonded_atoms_when_clean_eV": -0.21, "largest_move_of_a_slab_atom_Å": 0.16, "wavenumbers_cm-1": "94i 51 87 107 154 178 193 220 258 295 310 325 384 434 480 518 552 630", "structure_Å": "Mo1 0.00 0.00 2.28; F2 -0.12 1.22 3.70; F3 -0.05 -1.46 3.57; O4 -0.83 1.94 1.29; O5 1.18 -1.39 1.34; Al6 -2.34 -1.19 2.08; Mo(s) -0.36 -2.27 0.14; Mo(s) -1.33 0.27 0.08; Mo(s) 1.56 0.23 0.05; Mo(s) -2.24 2.86 0.06; Mo(s) 0.59 2.75 0.10; Mo(s) 2.48 -2.40 0.07; Mo(s) -3.09 -2.39 -0.02; Mo(s) -4.01 0.20 0.05"}}, "run_times": ["a search for a fragment's poses with the learned potential PET-MAD (69 atoms): 888 s on 16 vCPUs (AMD EPYC).", "a search for a step's saddles with the learned potential PET-MAD (70 atoms): 1,220 s on 16 vCPUs (Intel Xeon).", "rev-vdW-DF2 search for a saddle and its ends in our DFT code, with the learned potential PET-MAD choosing the steps (70 atoms): 3,083 s on 16 vCPUs (Intel Xeon).", "rev-vdW-DF2 relaxation of a slab in our DFT code (64 atoms): 29 s on 16 vCPUs (AMD EPYC).", "rev-vdW-DF2 single point on a slab in our DFT code, with a search for lower electronic states, 3 runs (64 to 70 atoms): 19 to 362 s each on 16 vCPUs (AMD EPYC).", "r²SCAN+rVV10 single point on a slab in our DFT code, with a search for lower electronic states, 2 runs (64 to 70 atoms): 123 to 164 s each on 16 vCPUs (AMD EPYC).", "optB88-vdW single point on a slab in our DFT code, with a search for lower electronic states, 2 runs (64 to 70 atoms): 37 to 70 s each on 16 vCPUs (AMD EPYC, Intel Xeon).", "RPBE single point on a slab in our DFT code, with a search for lower electronic states, 2 runs (64 to 70 atoms): 32 to 130 s each on 16 vCPUs (AMD EPYC, Intel Xeon).", "searches for saddles and their ends with a learned potential, and not DFT (70 atoms): 16 s on one shared H100.", "rev-vdW-DF2 force constants of an adsorbate by finite differences in our DFT code (70 atoms): 555 s on 16 vCPUs (AMD EPYC)."]}